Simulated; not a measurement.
{"property": "XPS core-level shifts at a defect", "host": "wurtzite AlN", "formula": "AlN", "space_group": "P6_3mc", "defect": "B on a site of Al next to Ca on a site of Al", "symbol": "B_Al–Ca_Al(-1)", "charge": -1, "series": ["Core-level shifts of B in wurtzite AlN", "Core-level shifts of Ca in wurtzite AlN", "Core-level shifts of the host's atoms around a guest on a site of Al next to Ca on a site of Al in wurtzite AlN"], "method": "Every value is calculated by DFT, and not measured, in the plane-wave PAW program VASP 6.6.1. The cell has 160 sites, on a lattice from r²SCAN in our DFT code, with one mean-value k-point, a cutoff of 410 eV and the PAW files Al_GW, B_GW, Ca_sv and N. The start is the lowest state of this charge in an earlier search of many sites, shapes and spins, in r²SCAN and HSE06. Its relaxation is in the meta-GGA r²SCAN, as a closed shell. That state's bonds, charges and core levels are used to choose at most three atoms, within 5.5 Å of the defect. On that structure, r²SCAN, the screened hybrid HSE06 and the GGA PBEsol give each one's binding energy as the difference of two total energies (ΔSCF), without and with a whole core hole. Its electron leaves the cell, the valence electrons relax, and the atoms and the other core electrons are held. The hole has no spin, and there is no spin–orbit coupling. Such an energy holds a constant of the PAW file, so only its shift is given, from a reference in the same supercell. Our own code aligns each cell with the perfect one by its far atoms' core levels, and takes out the potential of a charged defect's images, as Kumagai and Oba's point charges (Phys. Rev. B 89, 195205) in the crystal's calculated static permittivity. Bader charges are from critic2, with the smooth valence density summed in the whole density's basins, so they can differ from all-electron ones. The warm-ups start from neutral atoms' density, which in a charged cell draws a harmless warning from VASP's mixer (BRMIX).", "definitions": "A positive shift is to a higher binding energy. It's that between two peaks of one sample, with one Fermi level, in the limit of few defects. A defect that moves the Fermi level also moves all the peaks together, which isn't counted. A charged defect's own potential is counted, with no screening by free carriers or by a nearby defect of the other sign. The initial-state part is from the Kohn–Sham core level in the ground state, and the screening part is the rest, which is negative where the electrons screen the hole better than at the reference. The final state is the one that an SCF with a closed shell reached, and there are no satellites, widths or intensities. Few atoms lie beside a dilute defect, so a shift doesn't show that its peak could be seen. A small v is a vacancy.", "lab_check": "This method missed its lab check, whose mark was a mean miss of 25%. On 36 shifts of a host's atom with one or two known bonds changed, r²SCAN's mean miss was 0.63 eV, or 56% of the measured shifts' mean size (59% in HSE06 and 52% in PBEsol). Of the 34 that were measured at 0.3 eV or more, it gave 33 the right sign and 1 almost no shift, but it gave the smaller shift of Si–H in silicon the wrong sign. All are lines of O, C, Si, Ge or As, so no metal's line was checked, and none was measured at a lone defect in a bulk crystal. They are of the same bond at a surface, at an interface or in a film, where its strain, screening and charge differ. Our shift was too large in 13 of the 14 where our defect was charged (mostly O–H), and too small in 15 of the 22 where it was neutral. On 6 shifts between two forms of a guest, mostly in heavily doped or implanted samples, r²SCAN's mean miss was 2.55 eV (89%), with every sign right. Most of that miss is from two shifts in SiO₂ between forms of opposite charge, which it made about 2.5 times too large.", "known_error": "In our tests in r²SCAN, a cell about twice as large moved 35 shifts at 16 charged defects by a mean 0.02 eV (1.5% of their mean size) and at most 0.08, and 12 shifts at 6 neutral ones by a mean 0.04 eV (6%) and at most 0.15, at a deep defect in silicon. A cutoff of 600 eV with harder PAW files for the light elements moved 20 shifts by a mean 0.01 eV (0.7%). Like atoms' core levels in the perfect cells differ by up to 0.04 eV, and mostly by under 0.01, so a shift of under 0.1 eV means little. Searching 61 defects again, with three times the random moves, found a lower state at 7 of their 183 stable charges (4%).", "notes": ["In our test on one pair of gas molecules, the frozen core of this PAW file for B made the B 1s shift 7% larger than all-electron ΔSCF's in PySCF."], "lines": [{"line": "B 1s", "atom": "B1", "which": "the defect's own B", "neighbours_in_r²SCAN": "3 N at 1.45 to 1.57 Å", "Bader_charge_in_r²SCAN_e": 2.15, "against": "the line of B_Al(0) in the same crystal", "shift_eV": {"r²SCAN": -0.82, "HSE06": -0.76, "PBEsol": -0.88}, "agreement_between_methods": "The three methods agree on the sign. They span 0.12 eV, or 15% of their mean size.", "parts_in_r²SCAN_eV": {"initial_state": -0.95, "screening": 0.13}, "alignment_and_images_included_in_r²SCAN_eV": -0.38, "reference_sites_in_r²SCAN": [{"neighbours": "4 N at 1.66 to 1.68 Å", "Bader_charge_e": 2.13}]}, {"line": "Ca 2p", "atom": "Ca2", "which": "the defect's own Ca", "neighbours_in_r²SCAN": "5 N at 2.20 to 2.77 Å", "Bader_charge_in_r²SCAN_e": 1.42, "against": "the line of Ca_Al(-1) in the same crystal", "shift_eV": {"r²SCAN": 0.25, "HSE06": 0.25, "PBEsol": 0.24}, "agreement_between_methods": "The three methods agree on the sign. They span 0.01 eV, or 4% of their mean size.", "parts_in_r²SCAN_eV": {"initial_state": 0.26, "screening": -0.01}, "alignment_and_images_included_in_r²SCAN_eV": -0.05, "reference_sites_in_r²SCAN": [{"neighbours": "4 N at 2.19 to 2.25 Å", "Bader_charge_e": 1.39}]}, {"line": "N 1s", "atom": "N3", "which": "the N whose bonds the defect changes most, or one of several such, which is on or near a site of its own, 1.5 Å from the nearest part of the defect", "neighbours_in_r²SCAN": "1 B at 1.45 Å, 2 Al at 1.87 Å and 1 Ca at 2.24 Å", "Bader_charge_in_r²SCAN_e": -2.28, "against": "the line of N in the perfect crystal", "shift_eV": {"r²SCAN": -0.69, "HSE06": -0.68, "PBEsol": -0.66}, "agreement_between_methods": "The three methods agree on the sign. They span 0.03 eV, or 4% of their mean size.", "parts_in_r²SCAN_eV": {"initial_state": -0.74, "screening": 0.05}, "alignment_and_images_included_in_r²SCAN_eV": -0.44, "reference_sites_in_r²SCAN": [{"neighbours": "4 Al at 1.89 to 1.90 Å", "Bader_charge_e": -2.4}]}], "structure_in_r²SCAN": {"shape": "One B lies 0.56 Å from a 4-fold site of Al, with 3 N at 1.45 to 1.57 Å. One Ca lies on a 4-fold site of Al, with 5 N at 2.20 to 2.77 Å. Those two atoms are 3.05 Å apart.", "largest_force_eV_per_Å": 0.02, "triplet_above_the_closed_shell_at_this_structure_and_k_point_eV": 4.77, "nearest_and_most_shifted_atoms": {"columns": "atom, x, y and z (Å from the defect's middle), Bader charge (e), and initial-state shift (eV; Al 2p, B 1s, Ca 2p and N 1s) from its own site in the perfect crystal, or for one of the defect's own atoms from its reference", "rows": ["B1 0.956 0.558 -1.049 +2.15 -0.95", "Ca2 -0.956 -0.558 1.049 +1.42 +0.26", "N3 0.891 0.521 0.400 -2.28 -0.74", "N4 1.941 -0.452 -1.725 -2.35 +0.23", "N5 0.583 1.919 -1.726 -2.35 +0.24", "N6 -2.873 0.428 0.625 -2.31 -1.55", "N7 -1.078 -2.715 0.623 -2.31 -1.56", "N8 -1.057 -0.608 3.372 -2.33 -1.10", "N9 -1.192 -0.689 -1.710 -2.29 -1.30", "Al10 3.618 0.317 -1.167 +2.39 -0.21", "Al11 2.090 2.987 -1.169 +2.39 -0.18", "Al12 0.566 2.148 1.262 +2.39 -0.39", "Al13 2.130 -0.581 1.266 +2.39 -0.40", "Al14 -1.112 -2.468 -1.213 +2.39 -1.10", "Al15 -2.687 0.275 -1.212 +2.39 -1.09", "Al16 0.500 2.023 -3.652 +2.39 -0.22", "Al17 -4.206 -0.600 1.299 +2.40 -0.73"]}, "references": {"B_Al(0)": "One B lies on a 4-fold site of Al, with 4 N at 1.66 to 1.68 Å.", "Ca_Al(-1)": "One Ca lies on a 4-fold site of Al, with 4 N at 2.19 to 2.25 Å."}, "primitive_cell_Å": ["3.1071 0.0000 0.0000", "-1.5536 2.6908 0.0000", "0.0000 0.0000 4.9789"], "supercell_matrix": [[-4, 0, 0], [1, -2, 2], [2, 5, 0]], "nearest_image_Å": 12.4}, "run_times": ["r²SCAN relaxation in VASP, with core levels and a triplet's single point, 3 runs (160 atoms): 589 to 696 s each on 16 vCPUs (AMD EPYC).", "r²SCAN relaxation of the perfect cell in VASP, with core levels (160 atoms): 205 s on 16 vCPUs (AMD EPYC).", "r²SCAN single point in VASP, and its Bader charges in critic2, 4 runs (160 atoms): 173 to 538 s each on 16 vCPUs (AMD EPYC, Intel Xeon).", "r²SCAN single points without a core hole and with each, in VASP, from a semilocal warm-up, 4 runs (160 atoms): 313 to 638 s each on 16 vCPUs (AMD EPYC, Intel Xeon).", "HSE06 single point without a core hole, in VASP, from a semilocal warm-up, 4 runs (160 atoms): 448 to 764 s each on 16 vCPUs (AMD EPYC, Intel Xeon).", "HSE06 single point with a core hole, in VASP, from a semilocal warm-up, 6 runs (160 atoms): 400 to 652 s each on 16 vCPUs (AMD EPYC, Intel Xeon).", "PBEsol single points without a core hole and with each, in VASP, from a semilocal warm-up, 4 runs (160 atoms): 100 to 298 s each on 16 vCPUs (AMD EPYC, Intel Xeon).", "PBEsol single point without a core hole, in VASP, from a semilocal warm-up (160 atoms): 59 s on 16 vCPUs (Intel Xeon)."]}